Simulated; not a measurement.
{"formula": "Y3Mg3Au2Al", "space_group": "P-62m", "property": "relaxed structure and formation energy", "method": {"name": "r²SCAN", "program": "our DFT code", "known_error": "On alloys and other crystals with few anions or none in our tests, it missed measured formation enthalpies by 0.05 eV per atom and volumes by 1.5% on average. Its competing phases and elements may have used any of our builds. Put on one zero, their energies agreed within 0.13 meV per atom in nine of ten, but about one magnetic run in fifty ended in another state."}, "notes": ["A learned potential took the relaxation's first steps, and DFT finished it. No distortion of lower symmetry was looked for, except any that an order of spins or orbitals brings, so the crystal may be unstable against one.", "The values with spin–orbit coupling rest on a further run, with no atom moved. All the others leave it out. In our tests on six compounds, our DFT code and VASP differed by 0.01 eV per atom on average in the coupling's effect on the formation energy.", "The hull is built from a list of measured and predicted phases of these elements, in the same method. Most of those were relaxed by a learned potential and then loosely by DFT, which in a few left the potential's cell as it was.", "In our tests the cohesive energies of 22 transition metals missed by 0.4 eV per atom on average, and a compound carries its elements' errors in proportion.", "The states at the Fermi level are averaged over about 0.1 eV.", "The formation energy is relative to hcp Y (ferromagnetic in r²SCAN, unlike the real metal; the moments lower that metal by about 40 meV per Y atom), hcp Mg, fcc Au and fcc Al.", "Our list of phases has no other structure of this formula, so none was compared."], "values": {"formation_energy_eV_per_atom": -0.58, "energy_above_hull_meV_per_atom": 45, "cohesive_energy_eV_per_atom": 3.68, "band_gap_eV": 0.0, "states_at_fermi_level_per_eV_per_atom": 0.69, "unenhanced_sommerfeld_coefficient_mJ_per_K2_per_mol_of_atoms": 1.64, "density_g_per_cm3": 6.09, "volume_Å3_per_atom": 23.03, "magnetic_order": "none", "formation_energy_with_spin_orbit_eV_per_atom": -0.602, "band_gap_with_spin_orbit_eV": 0.0, "states_at_fermi_level_with_spin_orbit_per_eV_per_atom": 0.69, "dimensions_of_bonding": 3, "is_polar": false, "nearest_neighbours_Å": {"Mg–Al": 2.8, "Mg–Au": 2.92, "Y–Au": 3.08}, "neighbours": {"Y": "4 Au at 3.08 Å, 1 Al at 3.18 Å and 6 Mg (2 at 3.28 and 4 at 3.45 Å)", "Mg": "2 Al at 2.80 Å, 2 Au at 2.92 Å, 6 Y (2 at 3.28 and 4 at 3.45 Å) and 2 Mg at 3.29 Å", "Au": "3 Mg at 2.92 Å and 6 Y at 3.08 Å", "Al": "6 Mg at 2.80 Å and 3 Y at 3.18 Å"}, "shortest_distances_of_other_pairs_Å": {"Y–Y": 3.98}, "lowest_mixture_of_other_formulas": [{"formula": "YMgAu", "space_group": "P-62m", "share_of_atoms": 0.5, "formation_energy_eV_per_atom": -0.738, "structure_is_from": "the Materials Project"}, {"formula": "Y3Mg3AuAl2", "space_group": "P-62m", "share_of_atoms": 0.5, "formation_energy_eV_per_atom": -0.512, "structure_is_from": "OQMD"}], "energy_above_that_mixture_meV_per_atom": 45}, "structure": {"cell": {"a": 7.636, "c": 4.104}, "sites": [["Y", "3f", 0.4162, 0, 0], ["Mg", "3g", 0.7512, 0, 0.5], ["Au", "2d", "1/3", "2/3", 0.5], ["Al", "1a", 0, 0, 0]], "relaxed_in": "r²SCAN", "before_relaxation": {"source": "a calculated one from the Open Quantum Materials Database", "space_group": "P-62m", "cell": {"a": 7.761, "c": 4.023}, "sites": [["Y", "3f", 0.4133, 0, 0], ["Mg", "3g", 0.7458, 0, 0.5], ["Au", "2d", "1/3", "2/3", 0.5], ["Al", "1a", 0, 0, 0]]}}, "notes_on_the_results": {"notes": ["No lower state came from starting with parallel or opposed spins."]}, "run_times": {"relaxation_and_ground_state": ["The learned potential PET-MAD, first guess at the structure, which DFT may not use (9 atoms): 11 s on 4 vCPUs (AMD EPYC).", "Our DFT code, r²SCAN single point, 10 runs (9 atoms): from 9 s (225 k-points, light settings) to 33 s (225 k-points, spin-polarised, light settings) on 4 vCPUs, summing to 3.0 min.", "Our DFT code, r²SCAN single point, 4 runs (18 atoms, spin-polarised, light settings): from 14 s (5×5×5 k-mesh) to 31 s (162 k-points) on 16 vCPUs (AMD EPYC), summing to 90 s.", "Our DFT code, r²SCAN relaxation (9 atoms, 225 k-points, 6 steps): 29 s on 4 vCPUs (AMD EPYC).", "Our DFT code, r²SCAN single point with band energies (9 atoms, 250 k-points, bands at 120 k-points): 12 s on 16 vCPUs (AMD EPYC).", "Our DFT code, r²SCAN single point with density of states (9 atoms, 112 k-points, 896-point k-mesh for the density of states): 21 s on 4 vCPUs (Intel Xeon).", "Our DFT code, r²SCAN+SOC single point with density of states (9 atoms, 112 k-points, 896-point k-mesh for the density of states): 20 s on 16 vCPUs (AMD EPYC).", "Together these used 49 vCPU-minutes."]}}